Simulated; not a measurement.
{"formula": "Ba2PdThO6", "space_group": "Fm-3m", "property": "Bader charges", "method": {"name": "r²SCAN, with Bader's analysis of the density", "program": "our DFT code", "known_error": "In our tests on over 100 crystals, our DFT code's and VASP's mean charges of an element differed by 0.01 e in the median, and by about 0.3 e at most, in perchlorates, where our DFT code's match a calculation with all the electrons."}, "notes": ["A Bader charge is not an oxidation state: in a salt it's usually smaller, and in an alloy it also counts how the atoms share the space.", "Our own script averages the atoms' charges, and gives any maximum of the density on a bond between two like atoms of a non-metal or metalloid to those atoms.", "The values leave out spin–orbit coupling.", "The remaining notes are on the crystal's structure and ground state.", "In our tests on compounds of Rh, Ir, Pd, Pt or Au with oxygen or a halogen, the gap in r²SCAN was typically 30 to 50% narrower than HSE06's, which may itself be too wide."], "structure": {"cell": {"a": 8.512}, "sites": [["Ba", "8c", 0.25, 0.25, 0.25], ["Pd", "4a", 0, 0, 0], ["Th", "4b", 0.5, 0.5, 0.5], ["O", "24e", 0.2356, 0, 0]], "relaxed_in": "r²SCAN", "starting_structure": "a calculated one from the Alexandria database"}, "values": {"mean_charges_e": {"Ba": 1.59, "Pd": 1.51, "Th": 2.63, "O": -1.22}, "mean_basin_volumes_Å3": {"Ba": 23.2, "Pd": 10.7, "Th": 16.6, "O": 13.4}}, "ground_state": {"method": "r²SCAN", "program": "our DFT code", "energy_above_hull_meV_per_atom": 14, "magnetic_order": "none"}, "run_times": {"this_property": ["Our DFT code, r²SCAN single point with Bader charges (10 atoms, 6×6×6 k-mesh): 8 s on 4 vCPUs (AMD EPYC)."]}}